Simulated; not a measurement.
{"formula": "Mg2PaN3", "space_group": "Immm", "property": "refractive index and optical absorption", "method": {"name": "r²SCAN by independent particles, moved to HSE06's gap, without excitons, local fields, phonons or spin–orbit coupling", "program": "dft", "known_error": "In our tests on 54 crystals with direct gaps over 1.2 eV, it missed the refractive index measured below the gap by 3% on average, while Abbe numbers were about a quarter too high, and absorption near the edge was often only half the measured."}, "notes": ["If p, d or f levels of Pa form a band edge, spin–orbit coupling mixes them, which can brighten a weak or forbidden transition, though not one that parity forbids, and can shrink the spread between polarisations. r²SCAN misplaces the f levels of Pa, so the transitions from or to them are unreliable.", "The onsets share the error of HSE06's gap. In our three tests on gaps that end in an empty f level, HSE06 without spin–orbit coupling lay 0 to 1.1 eV above the measured optical gap.", "Coordinates of k are in the reciprocal axes of the conventional cell.", "The remaining notes are on the crystal's structure and ground state.", "Few compounds of Pa have been made, so a missing competing phase is likelier than usual.", "The gap in r²SCAN is typically 20 to 30% too narrow, by our tests.", "With spin–orbit coupling a gap in r²SCAN is usually too narrow, so it needn't be nearer the real one than the gap without."], "caution": "Some of these results are doubtful; see the notes after them.", "values": {"refractive_index_at_long_wavelengths": 2.53, "electronic_permittivity": 6.38, "refractive_index_at_589_nm": 2.65, "refractive_index_at_589_nm_by_polarisation": {"along a": 2.74, "along b": 2.67, "along c": 2.55}, "birefringence_at_long_wavelengths": 0.174, "birefringence_at_589_nm": 0.193, "abbe_number": 15, "onset_of_direct_absorption_at_1_per_μm_eV": 3.31, "onset_above_band_gap_eV": 0.21, "onset_of_direct_absorption_at_10_per_μm_eV": 3.92, "direct_absorption_at_589_nm_per_μm": 0, "efficiency_of_an_ideal_solar_cell_0.5_μm_thick_by_direct_absorption_percent": 2.2}, "structure": {"cell": {"a": 3.411, "b": 4.512, "c": 9.736}, "sites": [["Mg", "4i", 0, 0, 0.3283], ["Pa", "2a", 0, 0, 0], ["N", "2d", 0.5, 0, 0.5], ["N", "4j", 0.5, 0, 0.1602]], "relaxed_in": "r²SCAN", "starting_structure": "a guess, made by putting other elements into another crystal's structure, and relaxing or resizing it with learned potentials"}, "ground_state": {"method": "r²SCAN", "program": "dft", "energy_above_hull_meV_per_atom": 0, "magnetic_order": "none"}, "notes_on_the_results": {"notes": ["Every transition is moved up by 0.76 eV, which makes the least direct gap 3.22 eV, as in HSE06. The band gap in HSE06 is 3.10 eV, and without phonons nothing is absorbed between the two.", "The transition across r²SCAN's least direct gap, at a point near k = (0.17, 0, 1), is weak: its Kane energy 2|p|²/m is 0.03 eV, as a mean over polarisations (0.08 along a, 0.00 along b and 0.00 along c). The first transition at that point whose mean Kane energy is 1 eV or more lies 1.82 eV higher.", "Some polarisation reaches 1 per μm at 3.27 eV, and at 3.60 eV all of them do, a spread of 0.33 eV. By axis, it is first reached at 3.31 eV along a, 3.60 eV along b and 3.27 eV along c.", "Up to 10 eV, the mean ε₂, smoothed by 0.1 eV, has peaks of 8.1 at 4.9 eV, 9.8 at 6.1 eV and 7.1 at 7.9 eV.", "Sunlight (AM1.5G) offers 1.3 mA/cm² above the band gap of 3.10 eV, of which a film 500 nm thick on a mirror, with no reflection at its front, absorbs 0.8 by direct transitions. With only the radiative loss of a perfect absorber with that gap, a film's efficiency would be 2.2%.", "Spin–orbit coupling, which is left out, narrows the least direct gap by 0.21 eV, and may move the onsets by as much."]}, "run_times": {"this_property": ["HSE06 single point with band energies (6 atoms, 135 k-points, bands at 11 k-points): 49 s on 16 vCPUs (AMD EPYC).", "r²SCAN single point with independent-particle optics (6 atoms, 240 k-points, 120-point k-mesh for the optics, 54 bands, k·p interpolation between the k-points): 28 s on 4 vCPUs (AMD EPYC).", "r²SCAN single point with independent-particle optics (6 atoms, 240 k-points, 1 k-point for the optics, 22 empty bands): 7 s on 4 vCPUs (Intel Xeon).", "Together these used 15 vCPU-minutes."]}}